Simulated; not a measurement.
{"formula": "Ba2SrBi2", "space_group": "Cmc2_1", "property": "orbital make-up of the electronic states", "method": {"name": "r²SCAN+rVV10, with Löwdin's projections of the states", "program": "our DFT code", "known_error": "In our tests on 61 crystals, our DFT code and VASP agreed within 0.05 eV on a centre and 1 point on a share nine times in ten, but another choice of orbitals often changes a share by 10 to 60% of itself, and typically moves a centre by 0.1 eV, or by 0.3 for an early metal's d and 0.7 for a metal's p."}, "notes": ["Our DFT code projects the states on free atoms' orbitals, made orthogonal by Löwdin's method, and our own script averages over energy, so counts and shares are approximate.", "A shell's centre is the mean energy of the middle 80% of its filled states, over all its element's atoms, and its marks are the means around their 10% and 90% points. Its count includes its share of the bonds, so a formally empty shell has one too.", "Energies are from the valence-band top, and states are counted down to −17 eV. A shell may have gaps between its marks, so its centre is a mean and needn't be a level. Weight in a distant band can pull a mark far out, and the centre too.", "The shares of the highest filled and the lowest empty state are means over any states that are degenerate with them. Those within 0.3 eV can differ, since a flatter band nearby can outweigh that state.", "The rest of the states lies in shells that aren't named, such as most elements' outer s, or in no orbital, as between the atoms. Most metals' empty p shells aren't projected on, so their neighbours' counts and shares take in part of that weight.", "The empty d shells of Ba and Sr are projected on for the shares, and not for the counts.", "The d shells of Ba and Sr are wide enough to take in part of the neighbours' states, so their weight in the filled states can be too high.", "These states are calculated without spin–orbit coupling, which would split Ba 5p and Bi 6p.", "The remaining notes are on the crystal's structure and ground state.", "Without spin–orbit coupling, the gap in r²SCAN+rVV10 of a compound of Pb, Bi or Po can be far wider than the real one, as it is in PbTe and Bi₂Te₃.", "With spin–orbit coupling a gap in r²SCAN+rVV10 is usually too narrow, so it needn't be nearer the real one than the gap without."], "values": {"filled_shells": {"Ba 5p": {"electrons_per_atom": 6.0, "centre_eV": -13.68, "lower_mark_eV": -13.8, "upper_mark_eV": -13.6}, "Bi 6s": {"electrons_per_atom": 1.8, "centre_eV": -9.43, "lower_mark_eV": -9.6, "upper_mark_eV": -9.3}, "Bi 6p": {"electrons_per_atom": 4.9, "centre_eV": -0.87, "lower_mark_eV": -1.7, "upper_mark_eV": -0.4}}, "shares_within_0.3_eV_of_the_valence_band_top_percent": {"Bi 6p": 76, "Ba 5d": 12, "Sr 4d": 8, "the rest": 4}, "shares_within_0.3_eV_of_the_conduction_band_bottom_percent": {"Ba 5d": 72, "Sr 4d": 13, "Bi 6p": 6, "Bi 6s": 1, "the rest": 8}, "shares_of_the_highest_filled_state_percent": {"Bi 6p": 79, "Sr 4d": 10, "Ba 5d": 6, "Bi 6s": 1, "the rest": 4}, "shares_of_the_lowest_empty_state_percent": {"Ba 5d": 77, "Sr 4d": 13, "Bi 6p": 2, "the rest": 8}}, "structure": {"cell": {"a": 5.279, "b": 19.91, "c": 8.606}, "sites": [["Ba", "4a", 0, 0.0363, 0], ["Ba", "4a", 0, 0.2001, 0.3322], ["Sr", "4a", 0, 0.4014, 0.1591], ["Bi", "4a", 0, 0.1819, 0.7616], ["Bi", "4a", 0, 0.4365, 0.7822]], "relaxed_in": "r²SCAN+rVV10", "starting_structure": "a calculated one from the Alexandria database"}, "ground_state": {"method": "r²SCAN+rVV10", "program": "our DFT code", "energy_above_hull_meV_per_atom": 34, "magnetic_order": "none"}, "notes_on_the_results": {"notes": ["The highest energy at which Ba 5p holds most of the states is −13.49 eV, and the next band begins 3.70 eV above that."]}, "run_times": {"this_property": ["Our DFT code, r²SCAN+rVV10 single point with density of states, 2 runs (10 atoms, 75 k-points, 847-point k-mesh for the density of states): 70 to 81 s each on 16 vCPUs (AMD EPYC).", "Of these, the runs added for the analysis of the shells (methods run: r²SCAN+rVV10) used 19 vCPU-minutes.", "Of these, the runs added for the analysis of the band edges (methods run: r²SCAN+rVV10) used 22 vCPU-minutes.", "A calculation may also rest on runs that weren't added for it."]}}